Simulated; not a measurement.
{"formula": "ScZr14Nb", "space_group": "Amm2", "property": "relaxed structure and formation energy", "method": {"name": "r²SCAN", "program": "dft", "known_error": "On alloys and other crystals with few anions or none in our tests, it missed measured formation enthalpies by 0.05 eV per atom and volumes by 1.5% on average. Its competing phases and elements may have used any of our builds. Put on one zero, their energies agreed within 0.13 meV per atom in nine of ten, but about one magnetic run in fifty ended in another state."}, "notes": ["A learned potential took the relaxation's first steps, and DFT finished it. No distortion of lower symmetry was looked for, except any that an order of spins or orbitals brings, so the crystal may be unstable against one.", "The hull is built from a list of measured and predicted phases of these elements, in the same method. Most of those were relaxed by a learned potential and then loosely by DFT, which in a few left the potential's cell as it was.", "In our tests the cohesive energies of 22 transition metals missed by 0.4 eV per atom on average, and a compound carries its elements' errors in proportion.", "The states at the Fermi level are averaged over about 0.1 eV.", "A label such as Zr1 counts that element's sites, in the structure's order.", "Our list of phases has no other structure of this formula, so none was compared."], "structure": {"cell": {"a": 9.68, "b": 7.887, "c": 9.668}, "sites": [["Sc", "2a", 0, 0, 0], ["Zr", "2b", 0.5, 0, 0.0084], ["Zr", "2b", 0.5, 0, 0.566], ["Zr", "4c", 0.2319, 0, 0.2289], ["Zr", "4c", 0.2687, 0, 0.7773], ["Zr", "4d", 0, 0.2127, 0.7252], ["Zr", "4e", 0.5, 0.2081, 0.2813], ["Zr", "8f", 0.2446, 0.2146, 0.5029], ["Nb", "2a", 0, 0, 0.4422]], "relaxed_in": "r²SCAN", "before_relaxation": {"source": "a calculated one from the Alexandria database", "space_group": "Amm2", "cell": {"a": 9.652, "b": 7.853, "c": 9.697}, "sites": [["Sc", "2a", 0, 0, 0], ["Zr", "2b", 0.5, 0, 0.0187], ["Zr", "2b", 0.5, 0, 0.5676], ["Zr", "4c", 0.2344, 0, 0.2362], ["Zr", "4c", 0.2651, 0, 0.7793], ["Zr", "4d", 0, 0.2179, 0.7283], ["Zr", "4e", 0.5, 0.2138, 0.2883], ["Zr", "8f", 0.2447, 0.2187, 0.5078], ["Nb", "2a", 0, 0, 0.4498]]}}, "values": {"formation_energy_eV_per_atom": 0.075, "energy_above_hull_meV_per_atom": 86, "cohesive_energy_eV_per_atom": 5.56, "band_gap_eV": 0.0, "states_at_fermi_level_per_eV_per_atom": 1.14, "unenhanced_sommerfeld_coefficient_mJ_per_K2_per_mol_of_atoms": 2.68, "density_g_per_cm3": 6.37, "volume_Å3_per_atom": 23.07, "magnetic_order": "none", "dimensions_of_bonding": 3, "is_polar": true, "nearest_neighbours_Å": {"Zr–Nb": 2.97, "Zr–Zr": 3.03, "Sc–Zr": 3.14}, "neighbours": {"Sc": "12 Zr at 3.14 to 3.38 Å [distorted cuboctahedron]", "Zr1": "12 Zr at 3.11 to 3.36 Å [distorted cuboctahedron]", "Zr2": "10 Zr at 3.03 to 3.21 Å", "Zr3": "1 Nb at 3.05 Å, 9 Zr at 3.11 to 3.36 Å and 1 Sc at 3.15 Å", "Zr4": "10 Zr at 3.03 to 3.21 Å and 1 Sc at 3.38 Å", "Zr5": "2 Nb at 3.09 and 3.21 Å, 9 Zr at 3.14 to 3.63 Å and 2 Sc at 3.14 Å", "Zr6": "13 Zr (11 at 3.10 to 3.28 and 2 at 3.70 Å)", "Zr7": "1 Nb at 2.97 Å, 11 Zr at 3.06 to 3.70 Å and 1 Sc at 3.27 Å", "Nb": "10 Zr at 2.97 to 3.21 Å"}, "shortest_distances_of_other_pairs_Å": {"Sc–Nb": 3.98}, "lowest_mixture_of_other_formulas": [{"formula": "ScZr8", "space_group": "P6/mmm", "share_of_atoms": 0.562, "formation_energy_eV_per_atom": -0.02, "structure_is_by_analogy": true}, {"formula": "Zr", "share_of_atoms": 0.375}, {"formula": "Nb", "share_of_atoms": 0.062}], "energy_above_that_mixture_meV_per_atom": 86}, "notes_on_the_results": {"notes": ["The formation energy is relative to hcp Sc (ferromagnetic in r²SCAN, unlike the real metal; the moments lower that metal by about 40 meV per Sc atom), ω-Zr (lower in r²SCAN than its usual form) and bcc Nb.", "No lower state came from starting with parallel or opposed spins."]}, "run_times": {"relaxation_and_ground_state": ["The learned potential PET-MAD, first guess at the structure, which DFT may not use (16 atoms): 14 s on 4 vCPUs (Intel Xeon).", "r²SCAN single point, 2 runs (16 atoms): 18 s (96 k-points, light settings) and 41 s (32 k-points, spin-polarised) on 4 vCPUs (AMD EPYC).", "r²SCAN single point, 20 runs (16 atoms): from 12 s to 22 s (both of those: 96 k-points, spin-polarised, light settings) on 16 vCPUs, summing to 5.5 min.", "r²SCAN relaxation (16 atoms, 108 k-points, 9 steps): 36 s on 16 vCPUs (AMD EPYC).", "r²SCAN single point with band energies (16 atoms, 144 k-points, bands at 147 k-points): 29 s on 16 vCPUs (AMD EPYC).", "Together these used 1.8 vCPU-hours."]}}